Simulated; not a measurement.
{"material": "amorphous SiO₂/largely crystalline HfO₂ with an oxide layer of 75% Gd and 25% Sr", "family": "dipole layers between amorphous silica and largely crystalline hafnia", "design": {"dopant": "Sr", "codopant": "Gd", "share": 75}, "added_cations_1e14_per_cm2": {"Gd": 5.44, "Sr": 1.81}, "method": "Learned potentials made this structure. NEP89 quenched the two films, and PET-MAD relaxed them, and then, with every mass set to 25 u, melted the middle of the stack at 5000 K, held it at 3200 K for 4.5 ps, cooled it to 1400 K in 9 ps and then to 100 K, and relaxed it. r²SCAN in VASP at 420 eV (PAW, Γ point, dipole correction) then relaxed it for up to 12 steps, towards 0.12 eV/Å. Atoms tagged 0 stayed where the potentials put them, and those tagged 2 moved as one body. A threshold shift is the vacuum step of a blank, which is the same stack with a layer of HfO₂, less this stack's. The learned potential is poor for open 4f shells, so it melted Y in place of Gd, and only the DFT relaxation tells the two apart. There Gd is trivalent, with its 4f electrons held in the core, so their levels are left out of the gap. Our DFT code has no PAW file of Eu, Gd or Yb with 4f in the core, so VASP calculated these cells. The undoped ones are our DFT code's.", "check_against_measurements": "This method missed its check: for six elements, differences between mean shifts were 0.32 V off, where 0.25 was allowed and predicting no change gives 0.44. That supports a large change's direction, and not its size. The other quantities are unchecked. Measured with Gd alone, in other stacks: about −0.35 V from a cap of unknown dose, though +0.11 V without the gate's silicon overlayer (Caraveo-Frescas et al., Applied Physics Letters, 2012). Measured with Sr alone, in other stacks: the most negative of five caps of unknown dose (Kirsch et al., Applied Physics Letters, 2008), whose shifts were 0.25 to 0.6 V in size (Sivasubramani et al., VLSI Symposium 2007).", "limits": "There is no silicon channel, gate metal or fixed charge, and the layer was put at the interface by hand. The potentials have no explicit long-range electrostatics. PET-MAD's energies favour large dipoles more than r²SCAN's do, so it probably exaggerates differences between layers. The slab's free faces can set its gap. The melt's height is fixed by an assumed volume for each oxide, which the added thickness mostly repeats.", "note": "This is one small glass. Its step scatters from glass to glass by 0.6 to 1.2 V, depending on the layer, so only the mean of many is a prediction. A state's shares are of its weight inside VASP's PAW spheres, and another division would give other shares.", "zero_of_the_shifts": "The blank only adds HfO₂ to HfO₂, which should shift nothing, yet its vacuum step lies 0.26 ± 0.05 V from that of the stack with no layer, for an unknown cause. So the zero of these shifts is unsure by about that much, and those from the blank were mostly more negative than the measured ones.", "threshold_shift_of_all_cells_V": {"mean": -0.618, "standard_error": 0.074, "cells": 128, "mean_from_the_stack_with_no_layer": -0.353}, "r2SCAN": {"vacuum_step_hafnia_less_silica_eV": -0.582, "slab_gap_eV": 4.034, "highest_filled_state_shares": {"O": 0.89, "Si": 0.0, "Hf": 0.04, "Gd": 0.06, "Sr": 0.0}, "lowest_empty_state_shares": {"O": 0.17, "Si": 0.0, "Hf": 0.8, "Gd": 0.03, "Sr": 0.0}, "threshold_shift_V": -1.345, "largest_force_left_eV_per_angstrom": 0.106, "dopants": {"Gd": {"effective_coordination_number": 5.51, "oxygen_bond_angstrom": 2.296, "share_of_its_oxygens_on_Si": 0.29, "share_of_its_oxygens_on_Hf": 0.71}, "Sr": {"effective_coordination_number": 5.59, "oxygen_bond_angstrom": 2.509, "share_of_its_oxygens_on_Si": 0.36, "share_of_its_oxygens_on_Hf": 0.73}}, "Si_O_Si_bridges": 43, "oxygens_on_one_Si": 10, "O_O_bonds": 0}, "structure_from_the_learned_potentials": {"cell_angstrom": [10.5, 10.5, 29.0], "elements": "O O O O Si O O Si Si Si O O Si O O O O Si Si O O O O O Si Si O Si O O O O O Si Si Si O Si Si Si Si O O O O O O Si O O O O O O O O O O Si Si Si O O Si O O Si O O O Si O O O O O Hf O O Hf O O O O Hf O O O O O O O Hf O Hf O Hf O O Hf O O Hf Hf Hf Hf O Hf Hf O O Hf O O Hf O O O O O O Hf Hf O Hf O O O O O Hf Hf Hf O O Hf O Hf O O Hf O O O Gd O O O Gd O Gd O Gd Gd Gd O O O O Sr Sr O O", "tags": "1011010000011000100100010110010101111111100011011001010111101110100100012111122221221221111122111222111211122112121221212111211212122222122112221111111111111111111", "positions_angstrom": [[1.113, 6.118, 10.76], [8.428, 9.501, 7.383], [1.335, 2.532, 9.508], [1.058, 5.967, 13.367], [6.46, 1.243, 5.906], [8.43, 7.106, 11.536], [7.334, 5.438, 5.623], [0.918, 10.482, 6.42], [5.293, 10.36, 8.151], [8.407, 6.592, 6.082], [3.147, 2.494, 5.989], [3.0, 5.898, 15.108], [7.207, 8.135, 11.219], [2.041, 4.934, 5.959], [6.105, 4.55, 7.873], [6.341, 0.931, 7.499], [5.345, 0.096, 9.751], [0.314, 2.493, 8.233], [7.405, 8.448, 8.078], [1.603, 9.559, 10.327], [0.814, 1.424, 7.143], [8.409, 8.034, 5.251], [5.873, 8.886, 7.69], [4.683, 5.179, 10.119], [0.693, 5.272, 6.827], [7.043, 9.268, 14.072], [3.53, 0.146, 13.498], [3.574, 0.929, 6.034], [9.287, 2.164, 8.626], [5.333, 2.714, 9.574], [3.861, 0.274, 7.51], [9.313, 0.157, 16.453], [2.281, 0.068, 5.522], [0.471, 9.382, 9.22], [1.818, 6.813, 14.533], [0.668, 5.214, 12.037], [5.838, 7.242, 11.282], [0.269, 6.437, 9.396], [9.081, 1.299, 10.008], [8.599, 5.591, 10.981], [3.796, 1.589, 12.825], [7.872, 6.982, 7.574], [10.147, 10.115, 5.472], [5.003, 0.852, 5.236], [7.119, 9.252, 12.387], [10.259, 7.941, 9.382], [0.218, 3.897, 7.492], [5.877, 1.472, 10.449], [3.957, 2.75, 13.907], [9.927, 5.966, 6.056], [1.153, 6.205, 8.055], [5.262, 5.214, 12.784], [7.592, 0.254, 5.246], [0.098, 2.463, 15.612], [3.555, 4.084, 8.0], [7.544, 1.415, 10.554], [5.156, 1.572, 11.894], [10.109, 1.849, 11.266], [1.188, 2.4, 11.109], [6.264, 4.364, 6.241], [5.699, 5.604, 11.31], [9.722, 10.379, 9.646], [9.411, 5.53, 9.565], [4.898, 4.13, 8.914], [2.365, 1.508, 11.827], [6.743, 2.852, 5.791], [3.355, 4.049, 6.374], [1.379, 3.768, 11.939], [0.94, 9.397, 7.624], [4.732, 4.597, 5.686], [8.635, 9.6, 5.773], [7.438, 8.628, 9.697], [4.561, 9.48, 21.948], [5.8, 1.202, 19.255], [0.488, 10.251, 19.058], [5.385, 0.935, 16.405], [7.322, 0.532, 16.721], [7.33, 0.733, 23.708], [2.032, 9.478, 21.742], [0.79, 2.48, 23.33], [7.33, 7.736, 23.72], [3.796, 9.734, 18.031], [7.33, 4.229, 23.714], [4.886, 4.234, 23.757], [5.233, 5.259, 17.769], [4.886, 7.728, 23.759], [4.565, 2.482, 21.943], [8.664, 7.715, 20.067], [8.543, 0.732, 20.079], [8.624, 4.113, 20.215], [3.008, 4.236, 20.172], [6.343, 4.268, 19.174], [6.035, 2.481, 23.337], [9.808, 9.479, 21.951], [7.395, 2.426, 19.614], [8.722, 5.512, 17.862], [4.086, 1.529, 18.106], [4.888, 0.732, 23.759], [7.281, 5.989, 21.759], [6.033, 9.48, 23.34], [1.319, 7.622, 18.82], [3.561, 7.887, 20.147], [9.306, 3.57, 16.703], [0.785, 5.981, 23.333], [0.025, 6.461, 17.587], [2.254, 9.419, 19.484], [0.285, 4.902, 16.403], [3.447, 7.73, 22.228], [6.029, 5.981, 23.34], [0.774, 5.149, 19.15], [2.626, 8.075, 13.877], [8.694, 7.732, 22.241], [2.894, 1.338, 16.391], [7.28, 9.482, 21.755], [7.673, 5.864, 19.568], [4.564, 5.982, 21.94], [10.142, 4.234, 23.761], [8.274, 8.44, 14.689], [2.083, 7.734, 23.706], [3.423, 0.481, 20.121], [9.81, 5.984, 21.947], [10.111, 9.051, 15.438], [1.098, 3.253, 19.773], [7.248, 9.645, 18.17], [3.45, 4.232, 22.225], [3.408, 5.872, 17.879], [4.627, 3.338, 17.236], [2.037, 2.483, 21.742], [0.665, 7.252, 15.588], [2.083, 4.227, 23.699], [2.52, 6.121, 19.595], [3.452, 0.731, 22.225], [8.698, 4.232, 22.24], [10.143, 0.732, 23.76], [9.812, 2.484, 21.947], [0.788, 9.478, 23.332], [7.748, 2.257, 17.623], [8.7, 0.732, 22.237], [2.083, 0.728, 23.696], [2.233, 2.292, 18.564], [9.108, 9.4, 19.044], [2.034, 5.987, 21.746], [10.141, 7.729, 23.764], [7.285, 2.486, 21.753], [5.74, 3.081, 15.296], [1.427, 9.71, 16.112], [10.212, 2.725, 18.381], [5.759, 5.316, 15.842], [1.8, 9.655, 12.481], [7.144, 4.913, 10.9], [5.487, 9.34, 19.556], [7.904, 3.14, 15.229], [3.568, 9.95, 15.648], [0.822, 1.058, 17.159], [4.89, 6.617, 14.341], [9.577, 4.85, 12.046], [6.085, 6.879, 18.816], [9.559, 8.243, 17.423], [7.232, 0.319, 14.578], [2.309, 3.68, 15.781], [9.222, 1.626, 13.805], [5.603, 8.685, 14.606], [0.051, 9.952, 13.642]]}, "structure_after_r2SCAN": {"cell_angstrom": [10.5, 10.5, 29.0], "elements": "O O O O Si O O Si Si Si O O Si O O O O Si Si O O O O O Si Si O Si O O O O O Si Si Si O Si Si Si Si O O O O O O Si O O O O O O O O O O Si Si Si O O Si O O Si O O O Si O O O O O Hf O O Hf O O O O Hf O O O O O O O Hf O Hf O Hf O O Hf O O Hf Hf Hf Hf O Hf Hf O O Hf O O Hf O O O O O O Hf Hf O Hf O O O O O Hf Hf Hf O O Hf O Hf O O Hf O O O Gd O O O Gd O Gd O Gd Gd Gd O O O O Sr Sr O O", "tags": "1011010000011000100100010110010101111111100011011001010111101110100100012111122221221221111122111222111211122112121221212111211212122222122112221111111111111111111", "positions_angstrom": [[1.12, 6.054, 10.718], [8.428, 9.501, 7.383], [1.35, 2.524, 9.485], [0.985, 5.953, 13.289], [6.46, 1.243, 5.906], [8.46, 7.02, 11.504], [7.334, 5.438, 5.623], [0.918, 10.482, 6.42], [5.293, 10.36, 8.151], [8.407, 6.592, 6.082], [3.147, 2.494, 5.989], [3.016, 5.715, 14.923], [7.229, 8.053, 11.227], [2.041, 4.934, 5.959], [6.105, 4.55, 7.873], [6.341, 0.931, 7.499], [5.356, 0.094, 9.742], [0.314, 2.493, 8.233], [7.405, 8.448, 8.078], [1.627, 9.571, 10.266], [0.814, 1.424, 7.143], [8.409, 8.034, 5.251], [5.873, 8.886, 7.69], [4.689, 5.177, 10.118], [0.693, 5.272, 6.827], [7.072, 9.192, 14.005], [3.582, 0.044, 13.378], [3.574, 0.929, 6.034], [9.287, 2.164, 8.626], [5.336, 2.708, 9.562], [3.861, 0.274, 7.51], [9.286, -0.003, 16.379], [2.281, 0.068, 5.522], [0.466, 9.374, 9.207], [1.849, 6.695, 14.444], [0.671, 5.137, 11.984], [5.878, 7.125, 11.427], [0.27, 6.429, 9.385], [9.087, 1.28, 9.993], [8.619, 5.517, 10.91], [3.8, 1.512, 12.76], [7.872, 6.982, 7.574], [10.147, 10.115, 5.472], [5.003, 0.852, 5.236], [7.157, 9.224, 12.328], [10.261, 7.933, 9.392], [0.218, 3.897, 7.492], [5.895, 1.469, 10.436], [3.911, 2.668, 13.843], [9.927, 5.966, 6.056], [1.153, 6.205, 8.055], [5.379, 4.951, 12.759], [7.592, 0.254, 5.246], [0.099, 2.341, 15.44], [3.555, 4.084, 8.0], [7.556, 1.401, 10.54], [5.197, 1.56, 11.885], [10.141, 1.808, 11.227], [1.221, 2.352, 11.084], [6.264, 4.364, 6.241], [5.746, 5.48, 11.313], [9.702, 10.355, 9.612], [9.416, 5.512, 9.488], [4.898, 4.13, 8.914], [2.394, 1.447, 11.76], [6.743, 2.852, 5.791], [3.355, 4.049, 6.374], [1.424, 3.713, 11.92], [0.94, 9.397, 7.624], [4.732, 4.597, 5.686], [8.635, 9.6, 5.773], [7.402, 8.547, 9.699], [4.583, 9.336, 21.714], [5.908, 1.061, 18.948], [0.531, 10.087, 18.896], [5.398, 0.8, 16.247], [7.304, 0.403, 16.675], [7.352, 0.59, 23.474], [2.054, 9.334, 21.508], [0.812, 2.336, 23.096], [7.352, 7.592, 23.485], [3.825, 9.562, 17.859], [7.352, 4.085, 23.48], [4.909, 4.09, 23.522], [5.228, 5.1, 17.634], [4.908, 7.584, 23.525], [4.588, 2.338, 21.709], [8.703, 7.552, 19.859], [8.579, 0.604, 19.851], [8.666, 3.987, 19.999], [3.044, 4.111, 19.952], [6.39, 4.122, 19.002], [6.057, 2.337, 23.103], [9.83, 9.336, 21.717], [7.468, 2.318, 19.386], [8.752, 5.376, 17.661], [4.11, 1.391, 17.926], [4.91, 0.589, 23.525], [7.303, 5.845, 21.525], [6.056, 9.336, 23.106], [1.339, 7.495, 18.653], [3.579, 7.726, 19.939], [9.328, 3.501, 16.484], [0.807, 5.837, 23.099], [0.05, 6.326, 17.422], [2.291, 9.26, 19.287], [0.33, 4.794, 16.219], [3.469, 7.586, 21.994], [6.052, 5.837, 23.106], [0.803, 5.018, 18.952], [2.701, 7.942, 13.805], [8.716, 7.588, 22.007], [2.933, 1.19, 16.247], [7.302, 9.338, 21.521], [7.7, 5.723, 19.361], [4.586, 5.839, 21.706], [10.164, 4.09, 23.527], [8.286, 8.309, 14.574], [2.105, 7.59, 23.472], [3.478, 0.345, 19.897], [9.832, 5.84, 21.713], [10.101, 8.922, 15.344], [1.108, 3.126, 19.568], [7.298, 9.439, 18.025], [3.472, 4.088, 21.991], [3.412, 5.752, 17.673], [4.642, 3.201, 17.098], [2.059, 2.339, 21.508], [0.723, 7.157, 15.512], [2.105, 4.084, 23.465], [2.529, 5.984, 19.391], [3.474, 0.587, 21.991], [8.72, 4.089, 22.006], [10.165, 0.588, 23.525], [9.835, 2.34, 21.713], [0.81, 9.334, 23.098], [7.763, 2.206, 17.366], [8.722, 0.588, 22.003], [2.105, 0.585, 23.462], [2.257, 2.179, 18.385], [9.153, 9.253, 18.875], [2.056, 5.843, 21.512], [10.163, 7.585, 23.529], [7.307, 2.342, 21.519], [5.811, 2.986, 15.124], [1.422, 9.6, 15.908], [10.204, 2.634, 18.21], [5.778, 5.206, 15.741], [1.807, 9.54, 12.436], [7.169, 4.844, 10.79], [5.532, 9.164, 19.393], [7.988, 3.188, 14.974], [3.624, 9.768, 15.518], [0.827, 0.941, 16.999], [4.93, 6.506, 14.209], [9.591, 4.731, 11.94], [6.094, 6.716, 18.648], [9.593, 8.099, 17.274], [7.267, 0.23, 14.534], [2.353, 3.548, 15.704], [9.216, 1.514, 13.67], [5.629, 8.604, 14.505], [0.01, 9.829, 13.536]]}, "run_times": ["melt and quench of 2 cells with the learned potential PET-MAD, 64 runs (163 atoms): 2,127 to 6,183 s each on 4 vCPUs (AMD EPYC, Intel Xeon).", "r²SCAN relaxation in VASP, 128 runs (163 atoms): 764 to 6,133 s each on 16 vCPUs (AMD EPYC, Intel Xeon).", "HSE06 single point in VASP, 4 runs (163 atoms): 1,410 to 1,821 s each on 16 vCPUs (AMD EPYC, Intel Xeon)."]}